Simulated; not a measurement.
{"formula": "Sr2LaZn6", "space_group": "P6/mmm", "property": "Bader charges", "method": {"name": "r²SCAN, with Bader's analysis of the density", "program": "our DFT code", "known_error": "In our tests on over 100 crystals, our DFT code's and VASP's mean charges of an element differed by 0.01 e in the median, and by about 0.3 e at most, in perchlorates, where our DFT code's match a calculation with all the electrons."}, "notes": ["A Bader charge is not an oxidation state: in a salt it's usually smaller, and in an alloy it also counts how the atoms share the space.", "Our own script averages the atoms' charges, and gives any maximum of the density on a bond between two like atoms of a non-metal or metalloid to those atoms.", "Electrons between the atoms, as in an electride, count as an atom's unless the density has a maximum there."], "structure": {"cell": {"a": 7.817, "c": 4.125}, "sites": [["Sr", "2c", "1/3", "2/3", 0], ["La", "1a", 0, 0, 0], ["Zn", "6k", 0.3328, 0, 0.5]], "relaxed_in": "r²SCAN", "starting_structure": "a calculated one from the Alexandria database"}, "values": {"mean_charges_e": {"Sr": 1.34, "La": 1.39, "Zn": -0.68}, "mean_basin_volumes_Å3": {"Sr": 20.1, "La": 25.6, "Zn": 25.4}}, "ground_state": {"method": "r²SCAN", "program": "our DFT code", "energy_above_hull_meV_per_atom": 21, "magnetic_order": "none"}, "run_times": {"this_property": ["Our DFT code, r²SCAN single point with Bader charges (9 atoms, 588 k-points): 28 s on 4 vCPUs (AMD EPYC)."]}}